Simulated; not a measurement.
{"formula": "BaCoNiGe2", "space_group": "I-4m2", "property": "relaxed structure and formation energy", "method": {"name": "r²SCAN", "program": "dft", "known_error": "On magnetic metals in our tests, it missed measured formation enthalpies by 0.08 eV per atom and volumes by 2% on average. Its competing phases and elements may have used any of our builds. Put on one zero, their energies agreed within 0.13 meV per atom in nine of ten, but about one magnetic run in fifty ended in another state."}, "notes": ["The hull is built from a list of measured and predicted phases of these elements, in the same method. Most of those were relaxed by a learned potential and then loosely by DFT, which in a few left the potential's cell as it was.", "In our tests the cohesive energies of 22 transition metals missed by 0.4 eV per atom on average, and a compound carries its elements' errors in proportion.", "The states at the Fermi level are averaged over about 0.1 eV.", "Our list of phases has no other structure of this formula, so none was compared.", "r²SCAN puts the magnetic metals Cr, Fe and Co too low in energy beside many of their compounds, so one that has been made can seem unstable, most of all where that element is among its competing phases. In our tests, the formation energies of CoSb, Co₂P, Zr₂Co, HfCo₂, FeGe, FeSi and Cr₃Si lay about 0.1 to 0.2 eV per atom above measured ones, but those of Pt's alloys with Cr or Fe (CrPt₃, FePt, FePt₃ and Fe₃Pt) lay about as far below.", "r²SCAN can give a metal moments that are too large, or that the real one lacks, and can choose the wrong order."], "values": {"formation_energy_eV_per_atom": -0.421, "energy_above_hull_meV_per_atom": 30, "cohesive_energy_eV_per_atom": 4.26, "band_gap_eV": 0.0, "states_at_fermi_level_per_eV_per_atom": 0.4, "unenhanced_sommerfeld_coefficient_mJ_per_K2_per_mol_of_atoms": 0.93, "density_g_per_cm3": 6.56, "volume_Å3_per_atom": 20.27, "magnetic_order": "antiferromagnetic", "kind_of_order_is_decided_in_this_method": true, "net_moment_μB_per_formula_unit": 0.0, "dimensions_of_bonding": 3, "is_polar": false, "nearest_neighbours_Å": {"Co–Ge": 2.34, "Ni–Ge": 2.34, "Ba–Ge": 3.47}, "neighbours": {"Ba": "8 Ge at 3.47 Å, 4 Co at 3.61 Å, 4 Ni at 3.61 Å and 4 Ba at 4.14 Å [2 more Ge at 4.05 Å]", "Co": "4 Ge at 2.34 Å, 4 Ni at 2.93 Å and 4 Ba at 3.61 Å", "Ni": "4 Ge at 2.34 Å, 4 Co at 2.93 Å and 4 Ba at 3.61 Å", "Ge": "2 Co at 2.34 Å, 2 Ni at 2.34 Å and 4 Ba at 3.47 Å [1 more Ba at 4.05 Å]"}, "shortest_distances_of_other_pairs_Å": {"Ge–Ge": 3.65}, "lowest_mixture_of_other_formulas": [{"formula": "BaNi2Ge2", "space_group": "Cmcm", "share_of_atoms": 0.5, "formation_energy_eV_per_atom": -0.522, "structure_is_by_analogy": true}, {"formula": "BaGe2", "space_group": "Pnma", "share_of_atoms": 0.3, "formation_energy_eV_per_atom": -0.631, "structure_is_from": "the Materials Project"}, {"formula": "Co", "share_of_atoms": 0.2}], "energy_above_that_mixture_meV_per_atom": 30}, "structure": {"cell": {"a": 4.138, "c": 11.841}, "sites": [["Ba", "2a", 0, 0, 0], ["Co", "2c", 0, 0.5, 0.25], ["Ni", "2d", 0, 0.5, 0.75], ["Ge", "4e", 0, 0, 0.3419]], "relaxed_in": "r²SCAN", "before_relaxation": {"source": "a calculated one from the Alexandria database", "space_group": "I-4m2", "cell": {"a": 4.157, "c": 11.81}, "sites": [["Ba", "2a", 0, 0, 0], ["Co", "2c", 0, 0.5, 0.25], ["Ni", "2d", 0, 0.5, 0.75], ["Ge", "4e", 0, 0, 0.3434]]}}, "notes_on_the_results": {"notes": ["DFT reaches this structure both by itself and after a learned potential has taken the relaxation's first steps. No distortion of lower symmetry was looked for, except any that an order of spins or orbitals brings, so the crystal may be unstable against one.", "The formation energy is relative to bcc Ba, ferromagnetic fcc Co (lower in r²SCAN than its usual form), ferromagnetic fcc Ni and diamond Ge."]}, "run_times": {"relaxation_and_ground_state": ["The learned potential PET-OMat, first guess at the structure, which DFT may not use (5 atoms): 10 s on 4 vCPUs (Intel Xeon).", "r²SCAN single point, 7 runs: from 6 s (5 atoms, 512 k-points, light settings) to 31 s (5 atoms, 864 k-points, spin-polarised) on 4 vCPUs (AMD EPYC), summing to 1.9 min.", "r²SCAN single point, 3 runs (10 atoms, spin-polarised): from 15 s (256 k-points, light settings) to 24 s (288 k-points, light settings) on 16 vCPUs (AMD EPYC), summing to 58 s.", "r²SCAN relaxation, 3 runs (5 atoms, spin-polarised): from 12 s (400 k-points, 2 steps) to 45 s (400 k-points, 6 steps) on 4 vCPUs (AMD EPYC), summing to 76 s.", "r²SCAN relaxation (10 atoms, 200 k-points, spin-polarised, 5 steps): 19 s on 16 vCPUs (AMD EPYC).", "r²SCAN single point with band energies (10 atoms, 432 k-points, bands at 179 k-points, spin-polarised): 52 s on 16 vCPUs (AMD EPYC).", "Together these used 48 vCPU-minutes."]}}